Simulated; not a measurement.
{"title": "On LiF(100), Ga(NMe₂)₃ hands one NMe₂ to one Li atom, and leaves with one of the surface's halogen atoms", "sort": "barrier of a ligand exchange", "process": "A model of a step in thermal atomic layer etching. Materials and reagents are varied systematically, so this pair needn't be a known or workable etch.", "equation": "F* + Ga(NMe₂)₃ → NMe₂* + GaF(NMe₂)₂", "notation": "A star marks what is bound to the surface. Each gas is the one written molecule, though some would condense or form dimers, as those of Al and Ga do strongly. NMe₂ is dimethylamide.", "surface": "LiF(100). The reacting atom is one of the top Li atoms, chosen for its low coordination. It starts with 5 F as neighbours, of which no F is terminal. Only paths that hand the ligand to that atom were searched.", "series": [{"series": "On fluorides and fluorinated surfaces, Ga(NMe₂)₃ hands one NMe₂ to a metal atom, and leaves with one of the surface's halogen atoms", "what_changes": "the surface", "here": "LiF(100)"}, {"series": "On LiF(100), a reagent hands one NMe₂ to one Li atom, and leaves with one of the surface's halogen atoms", "what_changes": "the reagent", "here": "Ga(NMe₂)₃"}, {"series": "On LiF(100), M(NMe₂)₃ hands one NMe₂ to one Li atom, and leaves with one of the surface's halogen atoms", "what_changes": "the central atom M", "here": "Ga"}, {"series": "On LiF(100), GaL₃ hands one L to one Li atom, and leaves with one of the surface's halogen atoms", "what_changes": "the ligand L", "here": "NMe₂"}], "method": {"slab": "The slab was cut from the crystal, at r²SCAN+rVV10's lattice, as a stoichiometric and nonpolar one whose ending the learned potential PET-MAD chose. Both its sides were relaxed in r²SCAN+rVV10 before its lowest atoms were held. For this record DFT relaxed all but the 60 held atoms of the slab's 150 (Li₇₅F₇₅), in a periodic cell of 11.58 by 11.58 Å at 118° (1.18 nm²) that is 27.5 Å high.", "dft": "Plane-wave PAW DFT, with a cutoff of 570 eV (around which the plane waves fade out), the Γ point alone, Gaussian smearing of 0.02 eV and a dipole correction. Each gas is one molecule in a box, at the same cutoff. Structures were converged on r²SCAN+rVV10's own forces, to 0.03 eV/Å unless a doubt says otherwise, by our optimiser, in which a learned potential only chooses the next point. Each energy is then a single point with a search for lower electronic states, magnetic ones included. The values in HSE06-D3(BJ), rev-vdW-DF2, RPBE and ωB97M-V are such single points on r²SCAN+rVV10's structures, and not those methods' own minima or saddles. RPBE has no dispersion term, so can put a state that dispersion binds, as it does a large adsorbed molecule, far too high.", "search": "Paths were searched with the potential PET-MAD (PET-MAD-S 1.6, learned from r²SCAN without spin), with D3(BJ) added. From 48 choices of reacting atoms it relaxed 301 poses with the bonds half made, tried to climb from 56 of them to saddles, and drove the bonds from 30 other starts, and found 27 paths, repeats included. The choices were of these sorts: Ga goes to a bridging F of the same Li atom; Ga goes to a bridging F that isn't bonded to that Li atom. 4 of the lowest paths were then tried in the DFT run that was kept. The record gives one that runs downhill from the gas if there is one, and otherwise the lowest, preferring those without side reactions. A lower path, or another reaction altogether, may exist. Any barrier between the gas and the path's start wasn't searched for in DFT. Where a path's products lie above its saddle, it was ranked mostly by their energy in the potential. The potential also searched for deeper bound states, from about 30 starts in which the ligand had already passed. In r²SCAN+rVV10, none had a rise to the products over 0.1 eV above the path's largest.", "warnings": "The optimiser's points go through the program's interface for dynamics, which can warn of a trajectory's energy whenever the search jumps to an unrelated structure. A real change of electronic state at a given structure shows against its single point, and is then listed as a doubt."}, "known_errors": ["This sort missed our check against the temperatures at which chlorosilanes begin to exchange Cl for F on fluoride powders, which tests only an order. Over 14 cases, the path's highest point over the free reagent in r²SCAN+rVV10 put 16 of 22 like pairs (73%) in the measured order, where the mark was 75% and chance gives 50%. No other reagent or sort of surface was tested. Si(CH₃)₄, which doesn't react, lay above SiCl₄ on 5 of the 5 fluorides that have both values, where the mark was 5 of 6. No single step's measured barrier was found.", "A search with twice the effort and another seed led DFT to a highest saddle or a product over 0.1 eV lower in 8 of 28 repeated cases (by up to 1.19 eV), and to another sort of outcome in 3. On bare oxides alone, it found a lower one in 4 of 7. A finer k-mesh changed 14 cases' energies by 0.003 eV on average (0.4% of their mean size), and by at most 0.01.", "Molecules and crystals passed our check of the changes between like cases, against measured or tabulated enthalpies, which include the vibrations that these energies lack. r²SCAN+rVV10's mean errors, with their shares of the enthalpies' mean size, were 0.17 eV (5%) for 19 sublimations of halides, 0.10 eV (9%) for 13 gaseous dimers and adducts, 0.31 eV (33%) for 9 gas reactions that each exchange two to four F for Cl (half of it from InF₃ alone) and 0.33 eV (35%) for 4 reactions that form gaseous acetylacetonates. In the first two groups its values mostly lie above the enthalpies. On r²SCAN+rVV10's structures the four shares were 4, 8, 50 and 52% in HSE06-D3(BJ); 11, 10, 39 and 46% in rev-vdW-DF2; 43, 42, 41 and 53% in RPBE; 4, 5, 35 and 24% in ωB97M-V.", "Energies are electronic ones, extrapolated to no smearing, with no zero-point, thermal or entropy terms and no spin–orbit coupling. They hold for this slab and coverage, and the slab's size wasn't varied for this case."], "doubts": ["Some of these results are doubtful; see the notes after them."], "reacting_bonds": {"site_and_mechanism": "Ga goes to a bridging F that isn't bonded to that Li atom", "bonds_to_form": ["N170–Li52", "Ga151–F128"], "bonds_to_break": ["Ga151–N170"]}, "outcome": "No saddle was found on this path. The atoms were dragged into the product's bonding, and fell out of it when they were let go. So as far as it was followed, the step needs only the rise to the products apart. The rest of the way to the gas wasn't calculated.", "values": [{"quantity": "rise with no saddle", "definition": "The energy of the products apart less that of the path's start. r²SCAN+rVV10 found no saddle on the way. The other methods didn't test for one.", "eV": {"r²SCAN+rVV10": 4.29, "HSE06-D3(BJ)": 4.38, "rev-vdW-DF2": 3.76, "RPBE": 2.13, "ωB97M-V": 4.26}, "agreement": "The slab's 4 methods with dispersion span 0.62 eV, or 14% of r²SCAN+rVV10's value."}, {"quantity": "largest rise", "definition": "Each method's own largest rise from one state to a later one, between the reactants and the products, among the states that it calculated. In r²SCAN+rVV10 it's from the path's start to the products apart.", "eV": {"r²SCAN+rVV10": 4.29, "HSE06-D3(BJ)": 4.38, "rev-vdW-DF2": 3.76, "RPBE": 2.74, "ωB97M-V": 4.26}, "agreement": "The slab's 4 methods with dispersion span 0.62 eV, or 14% of r²SCAN+rVV10's value."}, {"quantity": "adsorption energy", "definition": "The energy of the path's start less that of the reactants apart. It's negative where the gas binds. That state is a chemically bound adduct, with Ga151–F128 formed. Only places near the reacting sites were searched.", "eV": {"r²SCAN+rVV10": -1.11, "HSE06-D3(BJ)": -1.41, "rev-vdW-DF2": -0.78, "RPBE": 0.61, "ωB97M-V": -1.09}, "agreement": "The slab's 4 methods with dispersion agree on the sign, and span 0.63 eV, or 57% of r²SCAN+rVV10's value. RPBE, without dispersion, has the opposite sign to r²SCAN+rVV10."}, {"quantity": "reaction energy", "definition": "The energy of the products apart less that of the reactants apart. It's negative where the step releases energy. The surface after was relaxed from this path's end, and may not be in its lowest form.", "eV": {"r²SCAN+rVV10": 3.18, "HSE06-D3(BJ)": 2.97, "rev-vdW-DF2": 2.98, "RPBE": 2.74, "ωB97M-V": 3.17}, "agreement": "The slab's 4 methods with dispersion agree on the sign, and span 0.21 eV, or 7% of r²SCAN+rVV10's value. RPBE, without dispersion, has the same sign as r²SCAN+rVV10."}, {"quantity": "reaction energy once the surface has settled", "definition": "The same equation's energy, with the surface after in the lowest form that a separate search found for the ligand on that atom. It was relaxed by DFT, at a cutoff of 570 eV throughout, and no path to it was calculated. This record's doubts don't cover that form.", "eV": {"r²SCAN+rVV10": 2.25, "rev-vdW-DF2": 2.21, "RPBE": 2.25, "HSE06-D3(BJ)": 2.1, "ωB97M-V": 2.24}, "agreement": "The slab's 4 methods with dispersion agree on the sign, and span 0.15 eV, or 7% of r²SCAN+rVV10's value. RPBE, without dispersion, has the same sign as r²SCAN+rVV10."}], "notes": ["DFT also converged a saddle of a proposed path, at -0.94 eV from the reactants apart, which isn't on the path that is given."], "states": {"about": "All of these are r²SCAN+rVV10's, unless a key names another method. An atom's number is its place in the cell, and a bonded neighbour is any atom within about 1.3 times the sum of the covalent radii, which at a saddle can be a mere contact. Energies count from the surface before the step, with any arriving gas far away. A slab's gap and edges are those of the whole thin slab at its k-points, surface states and underside included, so they aren't the material's own. Where a molecule has no bound empty level, its LUMO is a state of its box. The dipole is the whole cell's, and is positive where its positive end is on top. A bond is called parted once it's over a fifth longer than at first, so its atoms can still be bonded neighbours.", "in_order": [{"state": "the surface before the step", "is": "a minimum", "bonded_neighbours_Å": {"Li52": "F110 1.95, F129 1.99, F124 1.99, F122 1.99, F123 1.99", "F128": "Li61 1.98, Li62 1.99, Li65 1.99, Li71 1.99, Li63 2.00"}, "bader_charges_e": {"Li52": 0.92, "F128": -0.91}, "gap_eV": {"r²SCAN+rVV10": 7.77, "HSE06-D3(BJ)": 8.75}, "band_edges_from_the_vacuum_eV": {"r²SCAN+rVV10": {"highest_filled": -8.18, "lowest_empty": -0.41}, "HSE06-D3(BJ)": {"highest_filled": -9.27, "lowest_empty": -0.53}}, "dipole_e_Å": -0.02}, {"state": "the arriving gas", "is": "a molecule of GaC₆H₁₈N₃", "lengths_Å": {"Ga151–N170": 1.81}, "bonded_neighbours_Å": {"Ga151": "N152 1.81, N161 1.81, N170 1.81", "N170": "C171 1.44, C172 1.44, Ga151 1.81"}, "bader_charges_e": {"Ga151": 1.65, "N170": -1.27}, "homo_lumo_gap_eV": {"r²SCAN+rVV10": 4.29, "HSE06-D3(BJ)": 4.8}}, {"state": "the path's start", "is": "a minimum", "energy_eV": -1.11, "lengths_Å": {"N170–Li52": 3.69, "Ga151–F128": 2.05, "Ga151–N170": 1.88}, "bonded_neighbours_Å": {"Li52": "F110 1.94, F124 1.98, F122 1.99, F129 1.99, F123 2.01", "F128": "Ga151 2.05, Li71 2.07, Li65 2.07, Li61 2.17, Li62 2.20", "Ga151": "N161 1.86, N170 1.88, N152 1.89, F128 2.05", "N170": "C171 1.45, C172 1.46, Ga151 1.88, Li62 2.21"}, "bader_charges_e": {"Li52": 0.91, "F128": -0.87, "Ga151": 1.74, "N170": -1.26, "sum over the atoms from the gas": -0.05}, "gap_eV": {"r²SCAN+rVV10": 3.98, "HSE06-D3(BJ)": 4.47}, "dipole_e_Å": -0.03, "other_bonds_since_the_reactants": "Li61–N152 and Li62–N170 formed, and Li63–F128 parted"}, {"state": "the path's end", "is": "no minimum, but the point to which the atoms were dragged", "energy_eV": 0.6, "lengths_Å": {"N170–Li52": 2.22, "Ga151–F128": 1.92, "Ga151–N170": 2.51}, "other_bonds_since_the_reactants": "Li52–C172, Li61–N152 and Li62–N170 formed, and Li52–F110 and Li63–F128 parted"}, {"state": "the surface after the step", "is": "a minimum", "lengths_Å": {"N170–Li52": 2.01}, "bonded_neighbours_Å": {"Li52": "F124 1.90, F122 1.92, F123 2.23, F110 2.31, F129 2.44, N170 2.01", "N170": "C172 1.44, C171 1.44, Li62 1.90, Li52 2.01"}, "bader_charges_e": {"Li52": 0.9, "N170": -1.3}, "gap_eV": {"r²SCAN+rVV10": 2.26, "HSE06-D3(BJ)": 2.96}, "band_edges_from_the_vacuum_eV": {"r²SCAN+rVV10": {"highest_filled": -3.66, "lowest_empty": -1.4}, "HSE06-D3(BJ)": {"highest_filled": -4.29, "lowest_empty": -1.34}}, "dipole_e_Å": -0.56, "other_bonds_since_the_reactants": "Li62–N170 formed, and Li52–F129, Li62–F113 and Li62–F131 parted"}, {"state": "the leaving gas", "is": "a molecule of GaC₄H₁₂N₂F", "lengths_Å": {"Ga151–F128": 1.76}, "bonded_neighbours_Å": {"F128": "Ga151 1.76", "Ga151": "F128 1.76, N161 1.79, N152 1.79"}, "bader_charges_e": {"F128": -0.75, "Ga151": 1.75}, "homo_lumo_gap_eV": {"r²SCAN+rVV10": 4.15, "HSE06-D3(BJ)": 4.95}}]}, "structures": {"about": "Positions in Å of the reacting groups and the atoms that hold them, with the vacuum along +z. The minima and saddles are r²SCAN+rVV10's. The slab is periodic in its plane, so two bonded atoms may be printed a cell apart.", "the path's start": "Li52 5.80 5.79 13.92; Li61 2.42 7.99 14.19; Li62 3.18 5.00 14.16; Li65 0.30 4.38 14.01; Li71 -0.39 7.18 13.91; F110 5.79 5.79 11.98; F122 6.82 7.50 14.00; F123 4.81 4.04 13.94; F124 7.50 4.77 13.99; F128 1.32 6.13 14.44; F129 4.10 6.82 14.02; Ga151 1.85 6.20 16.41; N152 2.34 8.03 16.35; C153 3.65 8.46 16.83; C154 1.32 8.92 16.89; H155 4.45 7.92 16.32; H156 3.79 8.34 17.91; H157 3.78 9.53 16.60; H158 1.53 9.96 16.59; H159 1.28 8.91 17.99; H160 0.33 8.66 16.51; N161 0.23 5.63 17.12; C162 -1.00 6.36 16.96; C163 0.23 4.91 18.38; H164 -1.02 6.95 16.05; H165 -1.20 7.05 17.80; H166 -1.86 5.67 16.90; H167 -0.54 4.12 18.38; H168 0.01 5.57 19.23; H169 1.19 4.43 18.56; N170 3.19 4.88 16.36; C171 2.82 3.53 16.77; C172 4.55 5.15 16.79; H173 2.96 3.37 17.85; H174 3.45 2.79 16.27; H175 1.78 3.32 16.53; H176 4.66 5.21 17.89; H177 4.92 6.08 16.36; H178 5.21 4.34 16.45", "the surface after the step": "Li52 6.05 5.80 14.30; Li61 2.49 8.06 13.89; Li62 3.93 5.27 14.97; Li65 0.26 4.20 13.92; Li71 11.06 7.28 13.90; F110 5.80 5.79 12.01; F122 6.85 7.52 13.96; F123 4.81 3.98 13.97; F124 7.62 4.78 13.98; F129 3.89 6.90 14.01; N170 5.35 5.69 16.18; C171 6.09 4.70 16.89; C172 5.47 6.95 16.87; H173 5.76 4.56 17.94; H174 7.19 4.91 16.96; H175 6.00 3.71 16.42; H176 5.12 6.91 17.92; H177 4.88 7.73 16.37; H178 6.52 7.32 16.93"}, "notes_on_the_results": {"doubts": ["Another proposed path, which might be lower, came to nothing in DFT. The path has a hump, at which no saddle was found.", "The path was followed only to where the leaving halogen is still bonded to the surface, so a saddle may follow, and the rise may be larger.", "This path leaves the surface 0.93 eV above its lowest form, so its reaction energy, and any rise to its products, overstate what the exchange has to cost."]}, "run_times": ["search for a molecule's low forms with the learned potential OrbMol-v2, 2 runs (20 to 28 atoms): 96 to 105 s each on 8 vCPUs (AMD EPYC, Intel Xeon).", "search for the step's paths with the learned potential PET-MAD and D3(BJ), 2 runs (178 atoms): 6,688 to 8,282 s each on 16 vCPUs (AMD EPYC).", "r²SCAN+rVV10 relaxation, with the learned potential PET-MAD choosing the steps, 11 runs (150 to 178 atoms): 31 to 413 s each on 16 vCPUs (AMD EPYC, AMD EPYC 9755, Intel Xeon, Intel Xeon 6975P-C).", "r²SCAN+rVV10 single point, with a search for lower electronic states, 13 runs (150 to 178 atoms): 37 to 159 s each on 16 vCPUs (AMD EPYC, AMD EPYC 9755, Intel Xeon, Intel Xeon 6975P-C).", "r²SCAN+rVV10 relaxation of a molecule in the DFT code, with the learned potential PET-MAD choosing the steps (28 atoms): 31 s on 16 vCPUs (AMD EPYC).", "r²SCAN+rVV10 single point of a molecule in the DFT code, with a search for lower electronic states, 3 runs (20 to 28 atoms): 36 to 55 s each on 16 vCPUs (AMD EPYC, Intel Xeon).", "r²SCAN+rVV10 search for saddles and their ends in the DFT code, with the learned potential PET-MAD choosing the steps, 2 runs (178 atoms): 10,700 to 13,372 s each on 16 vCPUs (AMD EPYC, Intel Xeon 6975P-C).", "search for the lowest product with the learned potential PET-MAD and D3(BJ) (178 atoms): 598 s on 16 vCPUs (AMD EPYC).", "r²SCAN+rVV10 relaxation of a molecule in the DFT code, with the learned potential PET-MAD choosing the steps, 3 runs (20 atoms): 32 to 79 s each on 8 vCPUs (AMD EPYC, AMD EPYC 9755).", "r²SCAN+rVV10 single point of a molecule in the DFT code, with a search for lower electronic states, 3 runs (20 atoms): 37 to 86 s each on 8 vCPUs (AMD EPYC, AMD EPYC 9755).", "rev-vdW-DF2 single point of a molecule in the DFT code, with a search for lower electronic states, 3 runs (20 to 28 atoms): 24 to 44 s each on 16 vCPUs (AMD EPYC, Intel Xeon).", "RPBE single point of a molecule in the DFT code, with a search for lower electronic states, 3 runs (20 to 28 atoms): 15 to 16 s each on 16 vCPUs (AMD EPYC).", "HSE06-D3(BJ) single point of a molecule in the DFT code, with a search for lower electronic states, 3 runs (20 to 28 atoms): 10 to 15 s each on one H200.", "ωB97M-V single point of a molecule in the DFT code, with a search for lower electronic states, 3 runs (20 to 28 atoms): 16 to 29 s each on one H200.", "rev-vdW-DF2 single point of a molecule in the DFT code, with a search for lower electronic states, 2 runs (20 atoms): 26 to 59 s each on 8 vCPUs (AMD EPYC, AMD EPYC 9755).", "RPBE single point of a molecule in the DFT code, with a search for lower electronic states, 2 runs (20 atoms): 15 to 24 s each on 8 vCPUs (AMD EPYC, AMD EPYC 9755).", "HSE06-D3(BJ) single point of a molecule in the DFT code, with a search for lower electronic states, 2 runs (20 atoms): 11 to 15 s each on one H100.", "ωB97M-V single point of a molecule in the DFT code, with a search for lower electronic states, 2 runs (20 atoms): 17 to 20 s each on one H100.", "rev-vdW-DF2 single point, with a search for lower electronic states, 4 runs (150 to 178 atoms): 28 to 85 s each on 16 vCPUs (AMD EPYC, AMD EPYC 9755, Intel Xeon).", "RPBE single point, with a search for lower electronic states, 4 runs (150 to 178 atoms): 17 to 44 s each on 16 vCPUs (AMD EPYC, AMD EPYC 9755, Intel Xeon 6975P-C).", "HSE06-D3(BJ) single point, with a search for lower electronic states (150 atoms): 21 s on one H200.", "ωB97M-V single point, with a search for lower electronic states (150 atoms): 25 s on one H200.", "HSE06-D3(BJ) single point, with a search for lower electronic states, 3 runs (158 to 178 atoms): 17 to 21 s each on one H100.", "ωB97M-V single point, with a search for lower electronic states, 3 runs (158 to 178 atoms): 22 to 33 s each on one H100.", "r²SCAN+rVV10 force constants by finite differences in the DFT code, 8 runs (28 to 178 atoms): 246 to 3,929 s each on 16 vCPUs (AMD EPYC, AMD EPYC 9755, Intel Xeon, Intel Xeon 6975P-C).", "r²SCAN+rVV10 force constants by finite differences in the DFT code, 2 runs (20 atoms): 115 to 291 s each on 8 vCPUs (AMD EPYC, AMD EPYC 9755).", "rev-vdW-DF2 single points on 2 structures in the DFT code, with a search for lower electronic states (178 atoms): 191 s on 16 vCPUs (AMD EPYC 9755).", "RPBE single points on 2 structures in the DFT code, with a search for lower electronic states (178 atoms): 100 s on 16 vCPUs (Intel Xeon 6975P-C).", "HSE06-D3(BJ) single points on 2 structures in the DFT code, with a search for lower electronic states (178 atoms): 27 s on one H100.", "ωB97M-V single points on 2 structures in the DFT code, with a search for lower electronic states (178 atoms): 47 s on one H100.", "search for bound states with the learned potential PET-MAD and D3(BJ) (178 atoms): 642 s on 16 vCPUs (AMD EPYC).", "search for low forms with the learned potential PET-MAD and D3(BJ) (158 atoms): 1,585 s on 16 vCPUs (AMD EPYC).", "r²SCAN+rVV10 relaxation of a molecule in the DFT code, with the learned potential OrbMol-v2 choosing the steps, 2 runs (20 to 28 atoms): 26 to 39 s each on 16 vCPUs (AMD EPYC)."]}